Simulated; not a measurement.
{"material": "amorphous Ge₃₆Se₄₂S₂₂", "nominal_atomic_percent": {"Ge": 36.0, "S": 22.0, "Se": 42.0}, "how_its_cells_were_made": "A learned potential (a NEP) cooled 6 melts of about 100 atoms (starting temperature 1200 K) at 0.7 K/ps, under 0.3 GPa, and another, PET-MAD, annealed them. VASP, in r²SCAN+rVV10 without spin, then relaxed each glass's atoms and volume at 0 K. The melts were cooled under a load, which was chosen to bring six trial glasses near their measured densities. So fast a quench leaves more disorder than a real glass has, and the composition may really crystallise or unmix.", "cell": "Number 4 of 6. One cell's values scatter about the glass's.", "atoms_in_the_cell": {"Ge": 36, "S": 22, "Se": 42}, "structure": {"method": "A learned potential's quench, last relaxed in r²SCAN+rVV10 by our DFT code.", "cubic_cell_side_angstrom": 14.18, "positions_angstrom": {"Ge": [[8.12, 10.23, 10.83], [11.27, 0.79, 5.37], [13.4, 12.27, 4.59], [7.15, 12.03, 3.75], [3.57, 3.89, 3.82], [2.78, 6.84, 11.31], [5.26, 5.06, 6.67], [8.89, 7.68, 2.67], [7.06, 2.85, 12.94], [11.49, 7.53, 7.12], [9.1, 5.4, 8.27], [6.28, 10.06, 1.11], [2.01, 12.86, 7.07], [1.09, 0.69, 13.46], [4.16, 0.63, 12.69], [2.7, 13.24, 10.13], [4.51, 0.24, 4.8], [12.86, 0.87, 2.07], [2.21, 6.28, 2.54], [5.91, 8.77, 12.1], [13.66, 8.85, 5.62], [8.89, 13.33, 9.62], [4.95, 8.2, 3.67], [11.39, 11.25, 10.58], [12.94, 9.6, 12.58], [8.99, 4.27, 1.43], [2.63, 7.45, 7.88], [0.34, 7.63, 14.09], [1.91, 5.11, 8.31], [10.33, 10.43, 2.41], [12.68, 4.61, 8.7], [11.12, 1.87, 8.73], [7.72, 0.29, 7.08], [1.61, 12.04, 12.15], [9.98, 1.85, 0.27], [6.33, 5.13, 9.94]], "S": [[8.17, 12.36, 11.51], [8.46, 2.16, 1.89], [11.24, 12.82, 4.71], [10.98, 3.86, 0.45], [12.62, 1.3, 7.02], [2.45, 7.27, 13.46], [3.01, 8.33, 2.41], [13.93, 13.39, 12.57], [6.09, 9.68, 10.06], [14.03, 12.27, 6.72], [10.81, 4.1, 7.43], [2.82, 13.43, 13.99], [5.59, 4.48, 4.52], [2.6, 8.54, 9.9], [8.35, 12.38, 7.64], [8.97, 1.74, 12.45], [9.28, 7.26, 7.03], [0.18, 4.19, 7.27], [0.12, 9.86, 0.13], [12.12, 9.67, 7.04], [5.81, 3.21, 11.17], [4.86, 10.13, 13.55]], "Se": [[11.25, 13.51, 9.91], [3.69, 3.64, 7.75], [8.93, 1.31, 5.32], [1.8, 8.94, 6.2], [1.88, 0.61, 8.43], [12.48, 6.9, 9.19], [7.38, 4.09, 7.25], [3.51, 4.57, 1.54], [10.97, 10.83, 12.89], [12.82, 7.22, 12.53], [1.98, 5.39, 4.72], [5.01, 10.71, 3.02], [7.39, 4.97, 14.01], [11.97, 2.34, 3.67], [0.31, 13.55, 2.93], [5.4, 0.73, 6.95], [5.13, 6.5, 12.0], [2.38, 2.07, 12.03], [1.53, 4.98, 10.65], [0.19, 2.23, 0.82], [5.71, 1.42, 0.11], [8.06, 11.62, 1.32], [13.67, 10.11, 3.63], [7.93, 1.26, 9.25], [13.63, 10.46, 10.45], [10.53, 8.27, 1.16], [6.66, 7.73, 1.56], [8.74, 5.58, 10.55], [4.98, 13.65, 10.84], [3.05, 12.53, 4.96], [9.06, 9.32, 4.3], [9.03, 5.45, 3.48], [11.23, 14.07, 0.61], [12.65, 6.75, 5.22], [5.97, 14.12, 3.03], [3.11, 11.44, 8.56], [9.89, 9.85, 9.33], [14.13, 6.35, 1.83], [12.66, 3.04, 10.38], [4.96, 7.35, 7.23], [8.19, 8.81, 12.74], [2.75, 1.74, 4.25]]}}, "density": {"method": "The volume that VASP's r²SCAN+rVV10 gave after the learned potential's quench.", "known_error": "It was about 4% under the measured density in 32 chalcogenide glasses and films.", "g_per_cm3": 3.86}, "thermal_conductivity": {"method": "Calculated by the harmonic theory of Allen and Feldman, in r²SCAN+rVV10 without spin, by our plane-wave PAW DFT code. That relaxed the cell's atoms again at its volume, to 0.003 eV/Å, and found its force constants by perturbation theory, at 300 eV and Γ. They were interpolated to 4×4×4 wavevectors, with the long-ranged forces of the Born charges. A mode's diffusivity sums its couplings to the others by the heat flux, and we gave that sum's delta function a Gaussian's standard deviation of 0.5 meV, which is four spacings of the lower half of the modes. The modes have Bose–Einstein statistics, and the structure is frozen at every temperature. Anharmonicity, the long free paths of sound waves, any electrons' heat and a film's interfaces are left out.", "known_error": "It usually reads low, and it failed its check on changes. For about 35 chalcogenide glasses and films at room temperature, it gave a median of about 0.75 of the measured value, and 0.6 to 1.15 for eight in ten. Most bulk selenides read about 0.7, as did Ge₂Sb₂Te₅, the best-measured film, while one laboratory's films and two Te-rich glasses mostly read high. It followed the changes among bulk Ge–Ga–Se glasses, but among like tellurides it did worse than assuming none. Other temperatures are unchecked, and many such glasses soften or crystallise below 600 K.", "at_300_k_w_per_m_k": 0.166, "along_x_y_and_z_at_300_k_w_per_m_k": [0.186, 0.154, 0.158], "by_temperature_w_per_m_k": {"100 K": 0.143, "150 K": 0.155, "200 K": 0.161, "250 K": 0.164, "300 K": 0.166, "400 K": 0.168, "500 K": 0.169, "600 K": 0.169}}, "dielectric_response": {"method": "Perturbation theory in r²SCAN+rVV10 by our DFT code, on one shifted k-point, with the ions' part from the harmonic modes at Γ. One soft mode can dominate that part in a cell.", "known_error": "These weren't checked against measurements, and defect levels in a quenched cell's gap can inflate them. In 99 chalcogenide cells the electronic constant was a median 6% above that of a method in VASP, and the static one 9%.", "electronic_dielectric_constant": 6.08, "static_dielectric_constant": 8.79, "mean_born_charges_e": {"Ge": 2.39, "S": -1.55, "Se": -1.23}}, "run_times": ["r²SCAN+rVV10 relaxation, perturbation theory with a field and Allen–Feldman sums in our DFT code (100 atoms): 1,028 s on 16 vCPUs (AMD EPYC)."]}